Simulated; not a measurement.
{"formula": "BaLaGa3O7", "space_group": "Cmm2", "property": "electric field gradients and quadrupole couplings", "method": {"name": "r²SCAN", "program": "dft", "known_error": "In our tests on 74 crystals, 83 quadrupole couplings of various elements lay typically 10% from the measured ones, and within 25% four times in five, though small ones can be far off."}, "notes": ["The gradients are for atoms at rest. Vzz is the tensor's principal value of largest size. A coupling is the size of eQVzz/h, for the isotope's tabulated quadrupole moment Q (Stone, IAEA, INDC(NDS)-0833, 2021). A site's number counts its element's sites in the structure's order.", "The remaining notes are on the crystal's structure and ground state.", "The gap in r²SCAN is typically 20 to 30% too narrow, by our tests."], "caution": "Some of these results are doubtful; see the notes after them.", "values": {"sites": {"Ba": {"Vzz_1e21_V_per_m2": -12.0, "asymmetry": 0.53, "isotope": "137Ba", "quadrupole_coupling_size_MHz": 68.5, "highest_NQR_line_MHz": 35.8}, "La": {"Vzz_1e21_V_per_m2": -21.8, "asymmetry": 0.33, "isotope": "139La", "quadrupole_coupling_size_MHz": 109, "highest_NQR_line_MHz": 23.0}, "Ga1": {"Vzz_1e21_V_per_m2": -3.36, "asymmetry": 0.08, "Vzz_axis": "at 43° to its shortest bond (to O)", "isotope": "69Ga", "quadrupole_coupling_size_MHz": 13.9, "highest_NQR_line_MHz": 6.96}, "Ga2": {"Vzz_1e21_V_per_m2": -5.76, "asymmetry": 0.49, "Vzz_axis": "towards a neighbouring O", "isotope": "69Ga", "quadrupole_coupling_size_MHz": 23.8, "highest_NQR_line_MHz": 12.4}, "Ga3": {"Vzz_1e21_V_per_m2": -5.47, "asymmetry": 0.8, "Vzz_axis": "towards a neighbouring O", "isotope": "69Ga", "quadrupole_coupling_size_MHz": 22.6, "highest_NQR_line_MHz": 12.5}, "O1": {"Vzz_1e21_V_per_m2": 7.19, "asymmetry": 0.38, "isotope": "17O", "quadrupole_coupling_size_MHz": 4.45, "highest_NQR_line_MHz": 1.3}, "O2": {"Vzz_1e21_V_per_m2": -4.36, "asymmetry": 0.67, "isotope": "17O", "quadrupole_coupling_size_MHz": 2.7, "highest_NQR_line_MHz": 0.753}, "O3": {"Vzz_1e21_V_per_m2": 6.73, "asymmetry": 0.01, "isotope": "17O", "quadrupole_coupling_size_MHz": 4.16, "highest_NQR_line_MHz": 1.25}, "O4": {"Vzz_1e21_V_per_m2": 7.28, "asymmetry": 0.21, "isotope": "17O", "quadrupole_coupling_size_MHz": 4.5, "highest_NQR_line_MHz": 1.34}, "O5": {"Vzz_1e21_V_per_m2": -5.96, "asymmetry": 0.88, "isotope": "17O", "quadrupole_coupling_size_MHz": 3.69, "highest_NQR_line_MHz": 0.995}, "O6": {"Vzz_1e21_V_per_m2": -5.65, "asymmetry": 0.97, "isotope": "17O", "quadrupole_coupling_size_MHz": 3.5, "highest_NQR_line_MHz": 0.929}}}, "structure": {"cell": {"a": 11.473, "b": 11.628, "c": 5.42}, "sites": [["Ba", "4e", 0, 0.1625, 0], ["La", "4d", 0.3384, 0, 0.0168], ["Ga", "4c", 0.25, 0.25, 0.498], ["Ga", "4d", 0.1488, 0, 0.4743], ["Ga", "4e", 0, 0.3609, 0.5368], ["O", "2a", 0, 0, 0.3565], ["O", "2b", 0, 0.5, 0.7061], ["O", "4d", 0.1596, 0, 0.8051], ["O", "4e", 0, 0.3748, 0.2037], ["O", "8f", 0.1274, 0.2955, 0.6927], ["O", "8f", 0.2166, 0.123, 0.3021]], "relaxed_in": "r²SCAN", "starting_structure": "a calculated one from the Alexandria database"}, "ground_state": {"method": "r²SCAN", "program": "dft", "energy_above_hull_meV_per_atom": 0, "magnetic_order": "none"}, "notes_on_the_results": {"notes": ["By Löwdin's projections, Ga1's p orbital along the axis of Vzz holds 0.44 electrons, and the two across it 0.42 each on average; Ga2's p orbital along the axis of Vzz holds 0.46 electrons, and the two across it 0.43 each on average; Ga3's p orbital along the axis of Vzz holds 0.46 electrons, and the two across it 0.43 each on average. These counts move charge from anions to cations, so they compare only between sites with like neighbours, and to about 0.03 electron. In our tests an imbalance of under 0.2 electron followed the gradient poorly.", "Where the asymmetry is near 1, Vzz's sign and axis say little."]}, "run_times": {"this_property": ["r²SCAN single point with electric field gradients (24 atoms, 128 k-points): 16 s on 16 vCPUs (AMD EPYC).", "r²SCAN single point (24 atoms, 128 k-points): 25 s on 16 vCPUs (AMD EPYC).", "Together these used 11 vCPU-minutes."]}}